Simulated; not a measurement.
{"formula": "Cs3AsS4", "space_group": "Pnma", "property": "point defect", "of": {"defect": "interstitial S"}, "method": {"name": "r²SCAN+rVV10 supercell at one k-point, searched from several starting structures in PBEsol, corrected for its size, and set against HSE06's band edges", "program": "VASP 6.6.1, with our DFT code for the band edges and the permittivity, and pydefect 0.10.1 for the correction"}, "notes": ["Charges from +2 to −2 were calculated, in a supercell of 64 atoms whose images lie 13.7 Å apart. There, at one mean-value k-point, away from Γ, VASP relaxed 16 defect structures with PBEsol, and then, with r²SCAN+rVV10, the best at each charge that the defect held. A relaxation stops, often at its first step in the second functional, once it is predicted to gain under 4 meV more in the first or 8 meV in the second, and that gain is counted. One that runs out of steps may have up to 50 meV left. The size correction (after Kumagai and Oba) uses a static permittivity of 6.5 to 8.5 by axis.", "The remaining notes are on the crystal's structure and ground state.", "The gap in r²SCAN+rVV10 is typically 20 to 30% too narrow, by our tests."], "caution": "Some of these results are doubtful; see the notes after them.", "structure": {"cell": {"a": 9.691, "b": 11.579, "c": 9.68}, "sites": [["Cs", "4c", 0.1577, 0.25, 0.0938], ["Cs", "8d", 0.0373, 0.5391, 0.2956], ["As", "4c", 0.2255, 0.25, 0.522], ["S", "4c", 0.018, 0.25, 0.4343], ["S", "4c", 0.2129, 0.25, 0.746], ["S", "8d", 0.1682, 0.5948, 0.9551]], "relaxed_in": "r²SCAN+rVV10", "starting_structure": "a calculated one from the Alexandria database"}, "values": {"host_band_gap_eV": 3.47, "stable_charges": [2, 1, 0, -1, -2], "transition_levels": [{"charges": "+2/+1", "above_valence_band_eV": 0.38, "below_conduction_band_eV": 3.1}, {"charges": "+1/0", "above_valence_band_eV": 0.62, "below_conduction_band_eV": 2.85}, {"charges": "0/-1", "above_valence_band_eV": 3.08, "below_conduction_band_eV": 0.4}, {"charges": "-1/-2", "above_valence_band_eV": 3.14, "below_conduction_band_eV": 0.33}], "formation_energy_with_fermi_level_at_valence_band_top_eV": {"+2": -0.75, "+1": -0.37, "0": 0.25, "-1": 3.33, "-2": 6.47}, "formation_energy_with_fermi_level_in_mid_gap_eV": 0.25, "growth_for_these_energies": {"favours_the_defect": "most", "chemical_potentials_from_elements_at_0_K_eV": {"S": 0.0}, "in_equilibrium_with": ["elemental S"]}, "opposite_growth": {"chemical_potentials_from_elements_at_0_K_eV": {"S": -0.79}, "in_equilibrium_with": ["solid Cs₃AsS₃ (structure by analogy)"], "adds_to_formation_energy_eV": 0.79}, "unpaired_electrons": {"+2": 0, "+1": 1, "0": 0, "-1": 1, "-2": 0}, "capture_of_a_carrier": {"charge_before": 1, "captures": "electron", "zero_phonon_line_eV": 2.85, "relaxation_energy_eV": 0.47, "mean_phonon_energy_meV": 35, "huang_rhys_factor": 13.3, "classical_barrier_to_nonradiative_capture_eV": 3.05, "emission_peak_if_radiative_eV": 2.38, "emission_width_at_300_K_eV": 0.39}}, "ground_state": {"method": "r²SCAN+rVV10", "program": "our DFT code", "energy_above_hull_meV_per_atom": 0, "magnetic_order": "none"}, "notes_on_the_results": {"notes": ["Aligned by the mean electrostatic potential, HSE06's valence-band top lies 0.44 eV below r²SCAN+rVV10's, and its conduction-band bottom 0.33 eV above r²SCAN+rVV10's, whose gap is 2.70 eV with the supercell's settings. Unless it is said below, a deep level stays put while those edges move, so its depth changes by that edge's shift.", "At a charge of −2, it has 1 S at 2.06 Å, and one S atom has moved 1.2 Å off its site. At a charge of −1, with one unpaired electron and 84% of the atoms' spin on three S and one As, it has 1 S at 2.04 Å. At a charge of 0, it has 1 S at 2.02 Å. At a charge of +1, with one unpaired electron and 69% of the atoms' spin on two S, it has 1 S at 1.97 Å. At a charge of +2, it has 2 S at 2.04 to 2.10 Å, and 2 Cs atoms have moved 0.6 to 0.7 Å away from it.", "At a charge of +1 the defect can capture an electron from the conduction-band bottom, which frees 2.85 eV. The atoms then move, by 4.8 amu^½ Å in mass-weighted distance, and give 0.47 eV to phonons, so the emission peaks at 2.38 eV. Of that relaxation, 0.21 eV is the correction for the cell's size, mostly for the ions' polarisation beyond it. The motion and its forces are only those within the cell. By the forces that set off that motion, the phonons' mean energy is 35 meV, and so the Huang–Rhys factor is 13. That makes the band 0.30 eV wide at half its height in the cold, and 0.39 eV at 300 K. The two states' parabolas cross 3.1 eV up, which is the classical barrier to capture without light. Any error in HSE06's gap passes into these energies. Stiff modes rule the phonons' mean energy, so the Huang–Rhys factor is a lower bound. The electron is taken from its band's edge, though by this method it first traps itself in this crystal, by 0.60 eV, which would lower the zero-phonon line by as much. In our tests in GaN, this method's emission peaks were 0.15 to 0.9 eV too low.", "Not every starting structure settled in the search for a distortion that traps a hole at a charge of −2, so a lower state at a charge of −1 may have been missed.", "These further numbers aren't settled. At a charge of −1 the search for a trapped hole found one that is bound by 3.10 eV, but its level reached the gap's other edge, where this method can't follow it.", "With the Fermi level less than 0.38 eV above the valence-band top, or less than 0.24 eV below the conduction-band bottom, its energy is below zero, so it would form until it had pushed the Fermi level back.", "The level (+2/+1) lies inside r²SCAN's own valence band, and would leave the gap if it moved with that edge to HSE06's. By this method, the last hole at a charge of +2 and +1 is bound hardly more deeply, if at all, than one that traps itself in the perfect crystal, which gains 0.51 eV with its self-interaction avoided. So it may belong or pass to the host, and those charges may not be stable. By this method, the last electron at a charge of −1 and −2 is bound hardly more deeply, if at all, than one that traps itself in the perfect crystal, which gains 0.60 eV with its self-interaction avoided. So it may belong or pass to the host, and those charges may not be stable. The charge −1 is stable by only 0.03 eV, which is within this method's error, so it may not be stable at all. Each charge's spin was chosen at a k-point that splits degenerate levels, and in PBEsol unless another came close there, so a higher one may be the true one. Only its likeliest places were calculated, so a lower one may have been missed. Only the nearest neighbours are listed, so longer bonds may be left out. HSE06 often makes so wide a gap too narrow, by a few tenths of an eV or, in the widest, by over 2 eV, so levels may lie further from one edge or both than is given, and one just inside the true gap may be missed. The edges' error also passes into the formation energies of charged states, and of those with a shallow or localised carrier."], "on_the_method": {"known_error": "This sort of defect wasn't checked systematically, but donors' levels deeper than 0.1 eV were 0.4 eV from measured ones on average, and anion vacancies' 0.6 eV; formation energies were 0.5 eV off for Schottky and Frenkel pairs, nearly all in halides, and a like calculation of neutral oxygen vacancies was 0.8 eV off."}}, "run_times": {"this_property": ["Our DFT code, r²SCAN single point (32 atoms, 8 k-points): 21 s on 4 vCPUs (Intel Xeon).", "Our DFT code, r²SCAN single point (32 atoms, 36 k-points): 8 s on 16 vCPUs (AMD EPYC).", "Our DFT code, r²SCAN single point with band energies, 3 runs (32 atoms): from 9 s (3×3×3 k-mesh, bands at 4 k-points) to 41 s (8 k-points, bands at 46 k-points) on 16 vCPUs, summing to 64 s.", "Our DFT code, HSE06 single point (32 atoms, 4 k-points): 92 s on 32 vCPUs (Intel Xeon).", "Our DFT code, r²SCAN DFPT Γ-point phonons, permittivity and Born charges with their ground state (32 atoms, 3×3×3 k-mesh, further k-points of its own for the field's response): 3.9 min on 16 vCPUs (Intel Xeon).", "pydefect, finite-size charge corrections, 23 runs: 2 to 5 s each on 4 vCPUs, summing to 68 s.", "Its runs, timed or not, include those on the perfect crystal, and any on an element, but not those behind its hull of competing phases."]}}